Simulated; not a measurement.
{"formula": "AuF3", "space_group": "P6_122", "property": "electric field gradients and quadrupole couplings", "method": {"name": "r²SCAN+rVV10", "program": "dft", "known_error": "These runs use's own PAW data, which differ from the ground state's."}, "notes": ["The gradients are for atoms at rest. Vzz is the tensor's principal value of largest size. A coupling is the size of eQVzz/h, for the isotope's tabulated quadrupole moment Q (Stone, IAEA, INDC(NDS)-0833, 2021). A site's number counts its element's sites in the structure's order.", "Spin–orbit coupling is left out, which can move the gradients at and beside Au. In our tests it moved some heavy elements' by next to nothing, and Bi's in Bi₂Se₃ by over half.", "The remaining notes are on the crystal's structure and ground state.", "In our tests on compounds of Rh, Ir, Pd, Pt or Au with oxygen or a halogen, the gap in r²SCAN+rVV10 was typically 30 to 50% narrower than HSE06's, which may itself be too wide.", "With spin–orbit coupling a gap in r²SCAN+rVV10 is usually too narrow, so it needn't be nearer the real one than the gap without."], "caution": "Some of these results are doubtful; see the notes after them.", "structure": {"cell": {"a": 4.981, "c": 16.574}, "sites": [["Au", "6b", 0.235, 0.47, 0.25], ["F", "6a", 0.1426, 0, 0], ["F", "12c", 0.2214, 0.5414, 0.6623]], "relaxed_in": "r²SCAN+rVV10", "starting_structure": "a calculated one from the Materials Project"}, "values": {"sites": {"Au": {"Vzz_1e21_V_per_m2": -34.3, "asymmetry": 0.02, "Vzz_axis": "at 87° to its shortest bond (to F)", "isotope": "197Au", "quadrupole_coupling_size_MHz": 453, "highest_NQR_line_MHz": 227}, "F1": {"Vzz_1e21_V_per_m2": 17.7, "asymmetry": 0.95}, "F2": {"Vzz_1e21_V_per_m2": 28.1, "asymmetry": 0.02}}}, "ground_state": {"method": "r²SCAN+rVV10", "program": "dft", "energy_above_hull_meV_per_atom": 0, "magnetic_order": "none"}, "notes_on_the_results": {"notes": ["Among the atoms of Au, Vzz lies along 6 different directions.", "By Löwdin's projections in the DFT code, Au's d orbitals hold 8.83 electrons, and dxy + dx²−y² − (dxz + dyz)/2 − dz² is −0.89, with z along the axis of Vzz. These counts move charge from anions to cations, so they compare only between sites with like neighbours, and to about 0.03 electron. A positive imbalance makes Vzz more positive, but uneven p orbitals, which aren't counted, often outweigh it.", "The gradient at Au is less sure than the known error says. Those of linear gold(I) were 11 to 38% too small, and those of square-planar gold(III) up to 1.9 mm/s off, most of all where the measured one is near zero.", "Where the asymmetry is near 1, Vzz's sign and axis say little."]}, "run_times": {"this_property": ["r²SCAN+rVV10 single point with electric field gradients (24 atoms, 192 k-points): 21 s on 4 vCPUs (Intel Xeon).", "r²SCAN+rVV10 single point (24 atoms, 192 k-points): 15 s on 16 vCPUs (AMD EPYC).", "Together these used 5.4 vCPU-minutes."]}}